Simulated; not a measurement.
{"material": "amorphous SiO₂/largely crystalline HfO₂ with an oxide layer of 75% In and 25% Ge", "family": "dipole layers between amorphous silica and largely crystalline hafnia", "design": {"dopant": "Ge", "codopant": "In", "share": 75}, "added_cations_1e14_per_cm2": {"Ge": 1.81, "In": 5.44}, "method": "Learned potentials made this structure. NEP89 quenched the two films, and PET-MAD relaxed them, and then, with every mass set to 25 u, melted the middle of the stack at 5000 K, held it at 3200 K for 4.5 ps, cooled it to 1400 K in 9 ps and then to 100 K, and relaxed it. r²SCAN at 500 eV (PAW, Γ point, dipole correction) then relaxed it for up to 12 steps, towards 0.12 eV/Å. Atoms tagged 0 stayed where the potentials put them, and those tagged 2 moved as one body. The undoped stacks' and crystalline oxides' values were calculated beforehand in the DFT code, with the same PAW files. A threshold shift is the vacuum step of a blank, which is the same stack with a layer of HfO₂, less this stack's.", "check_against_measurements": "This method missed its check: for six elements, differences between mean shifts were 0.32 V off, where 0.25 was allowed and predicting no change gives 0.44. That supports a large change's direction, and not its size. The other quantities are unchecked. No measured shift was compared for Ge. No measured shift was compared for In.", "limits": "There is no silicon channel, gate metal or fixed charge, and the layer was put at the interface by hand. The potentials have no explicit long-range electrostatics. PET-MAD's energies favour large dipoles more than r²SCAN's do, so it probably exaggerates differences between layers. The slab's free faces can set its gap. The melt's height is fixed by an assumed volume for each oxide, which the added thickness mostly repeats.", "note": "This is one small glass. Its step scatters from glass to glass by 0.6 to 1.2 V, depending on the layer, so only the mean of many is a prediction. A state's shares are as the DFT code divides it among the atoms, and another division would give other shares.", "zero_of_the_shifts": "The blank only adds HfO₂ to HfO₂, which should shift nothing, yet its vacuum step lies 0.26 ± 0.05 V from that of the stack with no layer, for an unknown cause. So the zero of these shifts is unsure by about that much, and those from the blank were mostly more negative than the measured ones. This layer's mean shift is negative from the blank and positive from the stack with no layer, so the calculation doesn't show which way it moves a threshold.", "threshold_shift_of_all_cells_V": {"mean": -0.143, "standard_error": 0.076, "cells": 127, "mean_from_the_stack_with_no_layer": 0.118}, "r2SCAN": {"vacuum_step_hafnia_less_silica_eV": -1.694, "slab_gap_eV": 3.495, "highest_filled_state_shares": {"O": 0.96, "Si": 0.0, "Hf": 0.03, "In": 0.01, "Ge": 0.0}, "lowest_empty_state_shares": {"O": 0.58, "Si": 0.04, "Hf": 0.07, "In": 0.3, "Ge": 0.01}, "threshold_shift_V": 0.523, "largest_force_left_eV_per_angstrom": 0.063, "dopants": {"Ge": {"effective_coordination_number": 4.36, "oxygen_bond_angstrom": 1.782, "share_of_its_oxygens_on_Si": 0.25, "share_of_its_oxygens_on_Hf": 0.62}, "In": {"effective_coordination_number": 4.47, "oxygen_bond_angstrom": 2.11, "share_of_its_oxygens_on_Si": 0.52, "share_of_its_oxygens_on_Hf": 0.7}}, "Si_O_Si_bridges": 38, "oxygens_on_one_Si": 20, "O_O_bonds": 0}, "structure_from_the_learned_potentials": {"cell_angstrom": [10.5, 10.5, 29.0], "elements": "O O O O O Si Si O O O O O O O Si O O Si O O O Si Si Si Si O O Si O O O Si O Si O O O O O O O Si O O O Si O Si O O Si Si O O Si O Si O O Si Si O O O Si O Si O O Si O Si Hf Hf Hf Hf Hf O O O O Hf O O Hf O Hf Hf Hf O O O O Hf O Hf O O O O O O O O O O O O O O O Hf Hf O Hf O Hf O O O Hf O Hf O O O O Hf O Hf O Hf Hf Hf O O O O O O O O O Hf O O In O O O Ge Ge In In In O In O O O O O In O O", "tags": "111011110011111000011110100010110000011011011000010000010010110001100001212121212122212122111222111222212211211212212212111122111111212212212211111111111111111111111", "positions_angstrom": [[4.238, 4.666, 15.078], [2.779, 9.948, 10.533], [2.16, 4.814, 10.068], [6.349, 4.383, 5.747], [6.801, 9.172, 8.858], [4.249, 4.414, 16.712], [6.323, 2.317, 14.449], [5.82, 5.859, 12.166], [3.03, 7.819, 6.1], [0.044, 4.913, 8.478], [10.322, 0.321, 10.006], [0.461, 6.102, 11.732], [10.371, 1.756, 12.354], [7.954, 4.992, 11.044], [4.486, 8.751, 14.226], [4.617, 9.996, 6.268], [5.6, 1.878, 5.754], [1.66, 4.864, 8.534], [2.139, 3.711, 7.502], [6.776, 3.856, 14.632], [2.321, 7.441, 10.403], [7.882, 3.448, 10.575], [2.488, 8.751, 9.448], [7.954, 4.515, 6.012], [6.92, 6.252, 11.061], [3.749, 8.804, 8.449], [10.024, 2.492, 7.433], [2.183, 3.877, 5.881], [6.839, 3.241, 9.38], [4.959, 3.397, 7.827], [8.881, 10.086, 12.143], [1.982, 6.023, 11.183], [3.728, 3.622, 5.451], [8.817, 10.15, 6.148], [9.662, 0.844, 5.416], [1.021, 2.878, 5.286], [1.15, 9.013, 8.446], [7.394, 2.377, 11.672], [6.476, 6.616, 9.525], [2.187, 6.271, 7.939], [5.394, 1.857, 15.704], [5.909, 1.624, 11.709], [5.723, 0.973, 8.226], [9.457, 8.476, 9.928], [3.456, 9.101, 13.012], [6.803, 7.678, 8.299], [1.872, 5.429, 5.472], [10.202, 9.527, 8.93], [5.679, 7.827, 7.13], [4.107, 9.703, 15.522], [5.149, 3.364, 6.199], [10.038, 2.383, 5.806], [9.385, 9.998, 7.649], [8.171, 4.303, 7.627], [5.798, 0.552, 6.644], [4.938, 2.068, 10.459], [9.48, 3.697, 8.375], [8.848, 3.365, 5.266], [8.662, 8.573, 18.02], [4.233, 8.568, 6.935], [2.532, 10.114, 12.134], [9.292, 3.122, 9.871], [7.244, 10.468, 6.265], [8.555, 5.945, 5.495], [9.135, 7.288, 6.214], [6.082, 8.962, 14.015], [5.544, 2.405, 8.968], [8.223, 7.359, 7.573], [0.26, 7.228, 6.392], [1.817, 6.752, 6.428], [8.934, 8.699, 5.413], [10.282, 0.347, 11.636], [0.878, 1.326, 23.298], [7.941, 9.582, 13.932], [3.472, 3.076, 22.213], [10.081, 8.314, 19.537], [8.72, 6.576, 22.19], [6.719, 10.254, 16.817], [2.356, 4.825, 21.918], [6.336, 2.608, 19.569], [7.601, 4.827, 21.905], [7.795, 4.895, 16.635], [4.843, 3.08, 23.687], [7.285, 10.071, 23.723], [6.137, 1.325, 23.309], [6.247, 9.846, 19.333], [3.473, 6.578, 22.21], [5.752, 5.685, 14.145], [8.718, 10.076, 22.189], [2.029, 3.074, 23.734], [4.283, 7.168, 14.521], [9.198, 7.975, 13.913], [8.968, 3.301, 16.331], [6.137, 4.826, 23.307], [10.087, 3.076, 23.665], [0.882, 4.824, 23.3], [7.636, 1.26, 14.456], [9.095, 9.85, 15.544], [3.464, 5.676, 17.342], [4.882, 1.332, 21.728], [4.883, 8.326, 21.726], [7.286, 6.576, 23.721], [2.028, 6.577, 23.727], [3.586, 2.948, 20.112], [7.602, 8.326, 21.902], [10.129, 1.33, 21.708], [8.802, 0.936, 17.973], [4.055, 0.591, 17.835], [10.13, 8.33, 21.71], [2.704, 1.092, 12.716], [1.161, 1.438, 18.186], [6.139, 8.324, 23.305], [1.372, 3.072, 16.813], [7.285, 3.077, 23.723], [0.881, 8.327, 23.298], [5.36, 6.562, 19.651], [3.47, 10.079, 22.21], [4.841, 10.079, 23.682], [0.494, 1.587, 15.525], [2.027, 10.077, 23.731], [9.083, 1.372, 15.988], [8.908, 6.715, 20.135], [4.761, 1.533, 19.66], [9.36, 6.126, 17.055], [10.088, 6.577, 23.664], [4.842, 6.578, 23.686], [0.861, 4.598, 17.944], [2.227, 10.034, 18.469], [3.619, 10.109, 20.108], [1.868, 6.73, 17.69], [1.517, 3.903, 14.878], [9.804, 5.061, 19.304], [8.719, 3.077, 22.19], [10.146, 1.236, 19.586], [2.354, 1.329, 21.915], [10.13, 4.825, 21.712], [9.554, 3.097, 19.954], [2.357, 8.33, 21.917], [4.88, 4.831, 21.727], [7.088, 6.33, 15.368], [10.086, 10.082, 23.664], [7.601, 1.326, 21.912], [8.833, 10.122, 20.045], [4.898, 8.408, 19.627], [2.897, 5.676, 12.455], [0.826, 6.68, 19.426], [7.465, 9.444, 10.65], [6.179, 0.048, 11.764], [5.75, 4.416, 17.312], [5.37, 2.124, 13.153], [5.098, 0.316, 16.45], [7.722, 10.002, 18.363], [1.353, 2.274, 13.64], [6.013, 4.63, 19.578], [9.79, 7.863, 16.021], [0.888, 10.005, 19.91], [9.819, 7.698, 11.921], [0.83, 8.682, 17.688], [0.884, 9.721, 12.234], [1.312, 6.917, 15.741], [7.674, 7.58, 11.666], [7.918, 4.8, 18.658], [2.442, 5.801, 14.414], [3.308, 3.122, 17.001], [3.283, 8.216, 18.386]]}, "structure_after_r2SCAN": {"cell_angstrom": [10.5, 10.5, 29.0], "elements": "O O O O O Si Si O O O O O O O Si O O Si O O O Si Si Si Si O O Si O O O Si O Si O O O O O O O Si O O O Si O Si O O Si Si O O Si O Si O O Si Si O O O Si O Si O O Si O Si Hf Hf Hf Hf Hf O O O O Hf O O Hf O Hf Hf Hf O O O O Hf O Hf O O O O O O O O O O O O O O O Hf Hf O Hf O Hf O O O Hf O Hf O O O O Hf O Hf O Hf Hf Hf O O O O O O O O O Hf O O In O O O Ge Ge In In In O In O O O O O In O O", "tags": "111011110011111000011110100010110000011011011000010000010010110001100001212121212122212122111222111222212211211212212212111122111111212212212211111111111111111111111", "positions_angstrom": [[3.938, 4.589, 14.896], [2.705, 10.014, 10.466], [2.124, 4.837, 10.079], [6.349, 4.383, 5.747], [6.775, 9.188, 8.822], [3.841, 4.426, 16.53], [6.04, 2.344, 14.469], [5.747, 5.912, 12.138], [3.03, 7.819, 6.1], [0.044, 4.913, 8.478], [10.276, 0.351, 9.947], [0.485, 6.203, 11.806], [10.366, 1.837, 12.215], [7.925, 5.098, 11.042], [4.221, 8.713, 14.128], [4.617, 9.996, 6.268], [5.6, 1.878, 5.754], [1.66, 4.864, 8.534], [2.139, 3.711, 7.502], [6.522, 3.87, 14.688], [2.336, 7.462, 10.388], [7.839, 3.547, 10.587], [2.48, 8.768, 9.431], [7.954, 4.515, 6.012], [6.848, 6.333, 11.048], [3.749, 8.804, 8.449], [10.024, 2.492, 7.433], [2.183, 3.877, 5.881], [6.782, 3.309, 9.409], [4.959, 3.397, 7.827], [8.828, 10.188, 12.082], [1.983, 6.062, 11.182], [3.728, 3.622, 5.451], [8.817, 10.15, 6.148], [9.662, 0.844, 5.416], [1.021, 2.878, 5.286], [1.15, 9.013, 8.446], [7.338, 2.506, 11.711], [6.423, 6.621, 9.496], [2.187, 6.271, 7.939], [5.043, 1.859, 15.653], [5.898, 1.686, 11.732], [5.723, 0.973, 8.226], [9.447, 8.481, 9.92], [3.309, 8.982, 12.816], [6.803, 7.678, 8.299], [1.872, 5.429, 5.472], [10.202, 9.527, 8.93], [5.679, 7.827, 7.13], [3.668, 9.749, 15.269], [5.149, 3.364, 6.199], [10.038, 2.383, 5.806], [9.385, 9.998, 7.649], [8.171, 4.303, 7.627], [5.798, 0.552, 6.644], [4.944, 2.002, 10.444], [9.48, 3.697, 8.375], [8.848, 3.365, 5.266], [8.057, 8.525, 17.827], [4.233, 8.568, 6.935], [2.437, 10.118, 12.065], [9.234, 3.162, 9.877], [7.244, 10.468, 6.265], [8.555, 5.945, 5.495], [9.135, 7.288, 6.214], [5.813, 8.923, 13.954], [5.538, 2.407, 8.968], [8.223, 7.359, 7.573], [0.26, 7.228, 6.392], [1.817, 6.752, 6.428], [8.934, 8.699, 5.413], [10.232, 0.401, 11.573], [0.152, 1.298, 23.09], [7.61, 9.659, 13.732], [2.746, 3.048, 22.005], [9.45, 8.249, 19.342], [7.994, 6.548, 21.981], [6.124, 10.072, 16.657], [1.63, 4.797, 21.709], [5.626, 2.665, 19.438], [6.875, 4.799, 21.697], [7.497, 4.838, 16.506], [4.117, 3.052, 23.478], [6.559, 10.043, 23.515], [5.411, 1.297, 23.101], [5.628, 9.878, 19.166], [2.747, 6.55, 22.002], [5.473, 5.709, 14.088], [7.992, 10.048, 21.98], [1.303, 3.046, 23.526], [4.021, 7.157, 14.526], [8.907, 8.044, 13.798], [8.816, 3.288, 16.284], [5.412, 4.798, 23.098], [9.361, 3.048, 23.456], [0.156, 4.796, 23.091], [7.356, 1.319, 14.439], [8.665, 9.865, 15.422], [2.935, 5.688, 16.995], [4.156, 1.304, 21.519], [4.157, 8.298, 21.518], [6.56, 6.548, 23.512], [1.302, 6.549, 23.518], [2.795, 2.873, 19.916], [6.876, 8.298, 21.694], [9.404, 1.302, 21.5], [8.217, 0.902, 17.775], [3.438, 0.546, 17.612], [9.404, 8.302, 21.502], [2.649, 1.054, 12.726], [0.552, 1.39, 17.972], [5.413, 8.296, 23.096], [0.985, 3.083, 16.719], [6.56, 3.049, 23.514], [0.155, 8.299, 23.089], [4.91, 6.611, 19.431], [2.745, 10.051, 22.001], [4.116, 10.051, 23.473], [0.284, 1.522, 15.36], [1.301, 10.049, 23.522], [8.872, 1.344, 15.874], [8.289, 6.658, 19.936], [4.061, 1.562, 19.448], [9.049, 6.094, 17.05], [9.362, 6.549, 23.456], [4.116, 6.55, 23.478], [0.502, 4.588, 17.894], [1.608, 9.962, 18.276], [2.963, 10.105, 19.9], [1.283, 6.63, 17.522], [1.222, 3.918, 14.814], [9.344, 5.032, 19.188], [7.993, 3.049, 21.982], [9.54, 1.188, 19.39], [1.628, 1.301, 21.706], [9.404, 4.797, 21.504], [9.062, 3.058, 19.738], [1.631, 8.302, 21.708], [4.154, 4.803, 21.518], [6.868, 6.342, 15.263], [9.36, 10.054, 23.455], [6.875, 1.298, 21.703], [8.184, 10.086, 19.844], [4.308, 8.41, 19.433], [2.889, 5.673, 12.451], [0.286, 6.687, 19.336], [7.491, 9.577, 10.555], [6.283, 0.119, 11.894], [5.333, 4.529, 17.144], [5.208, 2.207, 13.092], [4.59, 0.303, 16.308], [7.12, 9.964, 18.173], [1.279, 2.258, 13.603], [5.552, 4.691, 19.36], [9.288, 7.826, 15.883], [0.252, 9.954, 19.703], [9.723, 7.729, 11.914], [0.233, 8.594, 17.502], [0.796, 9.752, 12.174], [0.843, 6.892, 15.549], [7.548, 7.71, 11.595], [7.477, 4.691, 18.496], [2.138, 5.819, 14.34], [2.943, 3.124, 16.931], [2.673, 8.144, 18.245]]}, "run_times": ["melt and quench of 2 cells with the learned potential PET-MAD, 64 runs (165 atoms): 2,403 to 6,592 s each on 4 vCPUs (AMD EPYC, Intel Xeon).", "r²SCAN relaxation, 128 runs (165 atoms): 144 to 1,420 s each on 16 vCPUs (AMD EPYC, Intel Xeon).", "HSE06 single point, 4 runs (165 atoms): 436 to 690 s each on 16 vCPUs (AMD EPYC, Intel Xeon)."]}